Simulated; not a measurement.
{"formula": "Rb3CeHo2S6", "space_group": "C2/m", "property": "effective masses", "method": {"name": "r²SCAN+rVV10 without spin–orbit coupling or phonons, as the bare bands' conductivity masses, averaged over each edge's carriers at 300 K", "program": "Our DFT code and BoltzTraP2 26.3.1", "known_error": "We have no test on magnets or on bands as narrow as its holes', whose masses depend strongly on the functional, and whose real carriers often hop as small polarons."}, "notes": ["A carrier's mass is the harmonic mean over directions.", "The distance to the next band is the least at one k-point, among the states within 0.1 eV of the edge.", "A density-of-states mass is that of one band with both spins which would hold as many carriers.", "Real 4f levels, which are left out, can lie within the gap, and then take the place of a band edge.", "The moments are held in their order, which a real crystal may have lost at 300 K. Another order, even of nearly the same energy, can halve or double a heavy mass.", "Values are capped at 50 mₑ. A heavier mass is only rough, and the interpolation's noise can make it far too light.", "Coordinates of k are in the reciprocal axes of the conventional cell.", "The remaining notes are on the crystal's structure and ground state.", "Ho is calculated as trivalent, with its 4f electrons held in the core, so their moment and levels are left out. Its PAW file is pslibrary's, regenerated with an added f projector that was set by agreement with VASP.", "r²SCAN leaves the 4f electron of trivalent Ce at the Fermi level, which can make an insulator a metal. A partly filled 4f shell has several states in r²SCAN, and a calculation can end in one that is up to 0.1 eV per atom above the lowest.", "Beside the open 4f shell of trivalent Ce, Eu or Yb, the gap in r²SCAN+rVV10 usually opens at the 4f levels, and was 4 to 8 times too narrow in our tests on five oxides.", "r²SCAN+rVV10 can choose the wrong magnetic order, or give one to a crystal that really has none."], "caution": "Some of these results are doubtful; see the notes after them.", "values": {"electron_mass_mₑ": 0.7, "electron_masses_by_direction_mₑ": {"along b": 0.67, "at 4° from the normal to the bc plane": 0.68, "at 4° from c": 0.73}, "electron_density_of_states_mass_mₑ": 0.99, "effective_density_of_conduction_states_at_300_K_per_cm3": 2.5e+19, "conduction_bottom_at": "zone-boundary point k = (0, 1, 0)", "distance_to_the_next_conduction_band_of_its_spin_eV": 0.17, "distance_to_the_conduction_bottom_of_the_other_spin_eV": 0.06, "hole_mass_mₑ": "over 50", "hole_masses_by_direction_mₑ": {"at 4° from [10−1]": "over 50", "along b": "over 50", "at 11° from [101]": "over 50"}, "hole_density_of_states_mass_mₑ": 21, "effective_density_of_valence_states_at_300_K_per_cm3": 2.3e+21, "valence_top_at": "Γ", "distance_to_the_next_valence_band_of_its_spin_eV": 1.98, "distance_to_the_valence_top_of_the_other_spin_eV": 1.95}, "structure": {"cell": {"a": 7.089, "b": 12.278, "c": 7.963, "beta": 107.28}, "sites": [["Rb", "2a", 0, 0, 0], ["Rb", "4g", 0, 0.3354, 0], ["Ce", "2d", 0, 0.5, 0.5], ["Ho", "4h", 0, 0.1669, 0.5], ["S", "4i", 0.2202, 0, 0.6943], ["S", "8j", 0.2374, 0.3277, 0.695]], "relaxed_in": "r²SCAN+rVV10", "starting_structure": "a calculated one from the Alexandria database"}, "ground_state": {"method": "r²SCAN+rVV10", "program": "our DFT code", "energy_above_hull_meV_per_atom": 6, "magnetic_order_without_the_4f_moments_of_Ho": "ferromagnetic", "kind_of_order_is_decided_in_this_method": false}, "notes_on_the_results": {"notes": ["The valence band comes within 0.02 eV of its top at the zone-boundary point k = (0, 1, 0) too.", "Holes, whose edge lies at Γ: 760 mₑ at 4° from [10−1], 1000 along b and 1100 at 11° from [101], with a harmonic mean of 940. Their band comes within 0.02 eV of that edge at the zone-boundary point k = (0, 1, 0), where the gap counts as direct. Their density-of-states mass, that of one band with both spins which would hold as many carriers as all their valleys do, is 20.5 mₑ. At the edge's own wavevector, the next band of its spin lies 1.98 eV lower. Among the states within 0.1 eV of the edge, that vertical distance is no smaller. The other spin's edge lies about 1.95 eV lower.", "The gap of these bands, 0.76 eV, is well under HSE06's, 2.94, so their edges may be other states than the real ones, or have other shapes.", "The conduction band may be cerium's 4f, which r²SCAN misplaces.", "The remaining notes are on the crystal's structure and ground state.", "The magnetic order is undecided, since the lowest states are too close to rank with confidence."]}, "run_times": {"this_property": ["Our DFT code, r²SCAN+rVV10 single point with band energies, 6 runs (12 atoms, 162 k-points, spin-polarised): from 53 s (bands at 53 k-points) to 4.8 min (bands at 320 k-points) on 16 vCPUs (Intel Xeon), summing to 12 min.", "BoltzTraP2, band interpolation and Boltzmann transport (12 atoms, 10 bands, 538 irreducible k-points): 22 s on 4 vCPUs (AMD EPYC).", "Together these used 3.3 vCPU-hours."]}}